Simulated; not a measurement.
{"formula": "CsRe3Se4Br2", "space_group": "P2_1/c", "property": "relaxed structure and formation energy", "method": {"name": "r²SCAN+rVV10", "program": "our DFT code"}, "notes": ["A learned potential took the relaxation's first steps, and DFT finished it. No distortion of lower symmetry was looked for, except any that an order of spins or orbitals brings, so the crystal may be unstable against one.", "The values with spin–orbit coupling rest on a further run, with no atom moved. All the others leave it out. In our tests on six compounds, our DFT code and VASP differed by 0.01 eV per atom on average in the coupling's effect on the formation energy.", "The hull is built from a list of measured and predicted phases of these elements, in the same method. Most of those were relaxed by a learned potential and then loosely by DFT, which in a few left the potential's cell as it was.", "In our tests the cohesive energies of 22 transition metals missed by 0.4 eV per atom on average, and a compound carries its elements' errors in proportion.", "A label such as Re1 counts that element's sites, in the structure's order.", "Our list of phases has no other structure of this formula, so none was compared.", "The gap in r²SCAN+rVV10 is typically 20 to 30% too narrow, by our tests."], "values": {"formation_energy_eV_per_atom": -0.835, "energy_above_hull_meV_per_atom": 0, "cohesive_energy_eV_per_atom": 4.69, "band_gap_eV": 1.61, "gap_is_direct": false, "least_direct_gap_eV": 1.77, "density_g_per_cm3": 7.05, "volume_Å3_per_atom": 27.51, "magnetic_order": "none", "formation_energy_with_spin_orbit_eV_per_atom": -0.809, "band_gap_with_spin_orbit_eV": 1.53, "least_direct_gap_with_spin_orbit_eV": 1.69, "dimensions_of_bonding": 3, "is_polar": false, "nearest_neighbours_Å": {"Re–Se": 2.51, "Re–Br": 2.56, "Cs–Se": 3.62}, "neighbours": {"Cs": "6 Se at 3.62 to 4.35 Å and 6 Br at 3.66 to 4.30 Å [1 more Se at 4.59 Å]", "Re1 and Re2": "4 Se at 2.52 to 2.54 Å, 1 Br at 2.56 to 2.57 Å and 4 Re at 2.60 to 2.65 Å", "Re3": "5 Se at 2.51 to 2.65 Å and 4 Re (2 at 2.60 and 2 at 2.61 Å)", "Se1": "3 Re (1 at 2.52, 1 at 2.53 and 1 at 2.54 Å) and 1 Cs at 3.62 Å", "Se2 and Se3": "3 Re at 2.51 to 2.53 Å and 2 Cs at 3.68 to 4.06 Å", "Se4": "4 Re at 2.52 to 2.65 Å and 1 Cs at 4.35 Å", "Br1": "1 Re at 2.57 Å and 3 Cs (1 at 3.66, 1 at 3.73 and 1 at 3.74 Å)", "Br2": "1 Re at 2.56 Å and 3 Cs (1 at 3.68, 1 at 3.85 and 1 at 4.30 Å)"}, "lowest_mixture_of_other_formulas": [{"formula": "Re3Se4Br", "space_group": "P2_1/c", "share_of_atoms": 0.8, "formation_energy_eV_per_atom": -0.501, "structure_is_from": "the Materials Project"}, {"formula": "CsBr", "space_group": "Pm-3m", "share_of_atoms": 0.2, "formation_energy_eV_per_atom": -2.06, "structure_is_from": "the Materials Project"}], "energy_above_that_mixture_meV_per_atom": -23}, "measured": ["Measured at an unlisted temperature: a = 6.544 Å, b = 18.687 Å, c = 9.938 Å and β = 115.40° (Long et al., Journal of the American Chemical Society 118, 4603, 1996; COD 4123936). The relaxed volume is 0.2% larger. In the measured cell, the relaxed fractional coordinates put every atom within 0.04 Å of its measured place.", "Measured: volume 27.45 Å³/atom (diffraction)."], "structure": {"cell": {"a": 6.573, "b": 18.624, "c": 9.945, "beta": 115.35}, "sites": [["Cs", "4e", 0.042, 0.1892, 0.0477], ["Re", "4e", 0.1438, 0.58, 0.1115], ["Re", "4e", 0.174, 0.0609, 0.6541], ["Re", "4e", 0.2115, 0.0046, 0.4261], ["Se", "4e", 0.1045, 0.522, 0.3307], ["Se", "4e", 0.1785, 0.6288, 0.8844], ["Se", "4e", 0.237, 0.1383, 0.466], ["Se", "4e", 0.4835, 0.0149, 0.2966], ["Br", "4e", 0.3305, 0.695, 0.2549], ["Br", "4e", 0.4081, 0.147, 0.8636]], "relaxed_in": "r²SCAN+rVV10", "before_relaxation": {"source": "a measured one from the Crystallography Open Database", "space_group": "P2_1/c", "cell": {"a": 6.544, "b": 18.687, "c": 9.938, "beta": 115.4}, "sites": [["Cs", "4e", 0.0443, 0.1899, 0.0485], ["Re", "4e", 0.1433, 0.5803, 0.1118], ["Re", "4e", 0.1748, 0.0606, 0.6556], ["Re", "4e", 0.2156, 0.0047, 0.4273], ["Se", "4e", 0.1003, 0.5225, 0.3274], ["Se", "4e", 0.1808, 0.628, 0.8856], ["Se", "4e", 0.2408, 0.1373, 0.4693], ["Se", "4e", 0.4845, 0.0152, 0.295], ["Br", "4e", 0.3278, 0.6955, 0.2537], ["Br", "4e", 0.4073, 0.1457, 0.8651]]}}, "notes_on_the_results": {"notes": ["Through their 4 Se and 1 Br, Re1 and Re2 each share edges with 4 Re, and a corner with 1 Re (Re–Se–Re 127 to 128°). Through its 5 Se, Re3 shares edges with 5 Re, and corners with 2 Re (Re–Se–Re 127 to 128°). That count leaves out Cs.", "The formation energy is relative to bcc Cs, hcp Re, trigonal Se and solid Br₂.", "The relaxed crystal is itself among the listed phases, one from the Materials Project, and the Materials Project or the COD lists a sample in its space group.", "No moments survive from a start with parallel spins.", "The band gap is indirect, from a point near k = (0.2, 0.5, −0.4) to the zone-boundary point k = (0.5, 0.5, −0.5). At their nearest, the two edges' k-points lie 0.29 Å⁻¹ apart. The least direct gap lies at a point near k = (0.45, 0.08, −0.49). Here k is in the reciprocal axes of the conventional cell."], "on_the_method": {"known_error": "On compounds with a large volume per atom in our tests, it missed measured formation enthalpies by 0.06 eV per atom and volumes by 1.7% on average. Its competing phases and elements may have used any of our builds. Put on one zero, their energies agreed within 0.13 meV per atom in nine of ten, but about one magnetic run in fifty ended in another state."}}, "run_times": {"relaxation_and_ground_state": ["The learned potential PET-MAD, first guess at the structure, which DFT may not use (40 atoms): 19 s on 4 vCPUs (Intel Xeon).", "Our DFT code, r²SCAN+rVV10 single point, 2 runs (40 atoms): 24 s (40 k-points) and 26 s (10 k-points, spin-polarised) on 16 vCPUs.", "Our DFT code, r²SCAN+rVV10 single point (40 atoms, 6 k-points): 28 s on 4 vCPUs (AMD EPYC).", "Our DFT code, r²SCAN+rVV10 relaxation (40 atoms, 10 k-points, 6 steps): 26 s on 16 vCPUs (AMD EPYC).", "Our DFT code, r²SCAN+rVV10 single point with band energies, 3 runs (40 atoms, 10 k-points): from 28 s (bands at 44 k-points) to 39 s (bands at 31 k-points) on 16 vCPUs (AMD EPYC), summing to 1.7 min.", "Our DFT code, r²SCAN+rVV10+SOC single point with band energies (40 atoms, 6 k-points, bands at 15 k-points): 45 s on 16 vCPUs (AMD EPYC).", "Together these used 62 vCPU-minutes."]}}